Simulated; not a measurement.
{"material": "amorphous SiO₂/largely crystalline HfO₂ with an oxide layer of 75% Ta and 25% Ba", "family": "dipole layers between amorphous silica and largely crystalline hafnia", "design": {"dopant": "Ta", "codopant": "Ba", "share": 25}, "added_cations_1e14_per_cm2": {"Ba": 1.81, "Ta": 5.44}, "method": "Learned potentials made this structure. NEP89 quenched the two films, and PET-MAD relaxed them, and then, with every mass set to 25 u, melted the middle of the stack at 5000 K, held it at 3200 K for 4.5 ps, cooled it to 1400 K in 9 ps and then to 100 K, and relaxed it. r²SCAN at 500 eV (PAW, Γ point, dipole correction) then relaxed it for up to 12 steps, towards 0.12 eV/Å. Atoms tagged 0 stayed where the potentials put them, and those tagged 2 moved as one body. The undoped stacks' and crystalline oxides' values were calculated beforehand in the DFT code, with the same PAW files. A threshold shift is the vacuum step of a blank, which is the same stack with a layer of HfO₂, less this stack's.", "check_against_measurements": "This method missed its check: for six elements, differences between mean shifts were 0.32 V off, where 0.25 was allowed and predicting no change gives 0.44. That supports a large change's direction, and not its size. The other quantities are unchecked. No measured shift was compared for Ba.", "limits": "There is no silicon channel, gate metal or fixed charge, and the layer was put at the interface by hand. The potentials have no explicit long-range electrostatics. PET-MAD's energies favour large dipoles more than r²SCAN's do, so it probably exaggerates differences between layers. The slab's free faces can set its gap. The melt's height is fixed by an assumed volume for each oxide, which the added thickness mostly repeats.", "note": "This is one small glass. Its step scatters from glass to glass by 0.6 to 1.2 V, depending on the layer, so only the mean of many is a prediction. A state's shares are as the DFT code divides it among the atoms, and another division would give other shares.", "zero_of_the_shifts": "The blank only adds HfO₂ to HfO₂, which should shift nothing, yet its vacuum step lies 0.26 ± 0.05 V from that of the stack with no layer, for an unknown cause. So the zero of these shifts is unsure by about that much, and those from the blank were mostly more negative than the measured ones.", "threshold_shift_of_all_cells_V": {"mean": -0.51, "standard_error": 0.082, "cells": 127, "mean_from_the_stack_with_no_layer": -0.246}, "r2SCAN": {"vacuum_step_hafnia_less_silica_eV": -2.319, "slab_gap_eV": 3.229, "highest_filled_state_shares": {"O": 0.95, "Si": 0.04, "Hf": 0.0, "Ta": 0.0, "Ba": 0.02}, "lowest_empty_state_shares": {"O": 0.38, "Si": 0.0, "Hf": 0.12, "Ta": 0.5, "Ba": 0.0}, "threshold_shift_V": 0.701, "largest_force_left_eV_per_angstrom": 0.078, "dopants": {"Ba": {"effective_coordination_number": 4.77, "oxygen_bond_angstrom": 2.726, "share_of_its_oxygens_on_Si": 0.5, "share_of_its_oxygens_on_Hf": 0.2}, "Ta": {"effective_coordination_number": 5.03, "oxygen_bond_angstrom": 1.944, "share_of_its_oxygens_on_Si": 0.18, "share_of_its_oxygens_on_Hf": 0.68}}, "Si_O_Si_bridges": 45, "oxygens_on_one_Si": 7, "O_O_bonds": 0}, "structure_from_the_learned_potentials": {"cell_angstrom": [10.5, 10.5, 30.0], "elements": "O O O O Si O Si O O O O O Si O O Si Si Si O Si Si O O O Si O Si O O Si O O O Si O O O O O Si Si O O Si O O O O O Si Si O O O O O O Si Si O Si O O O Si Si O O Si O O Si O O Hf Hf O O O O O O O O O Hf Hf O Hf O Hf Hf Hf Hf O O Hf O Hf O O O O O O O O Hf Hf O Hf Hf Hf O O O Hf O O O O O O Hf O Hf O O O O O O Hf Hf O O O Hf O O O O Hf Hf Ta O O O O O O O Ta Ta O O Ta O O O O Ba O O O Ta Ba O Ta", "tags": "1011000011011110101110010000111011011111000100010111010000001110010100101121121211222112121112222122121112122222112222212112111112122121111222121111111111111111111111111", "positions_angstrom": [[4.517, 5.406, 13.642], [8.443, 6.073, 7.982], [2.846, 7.426, 13.815], [5.607, 10.252, 12.009], [9.724, 2.888, 8.463], [2.887, 0.908, 8.167], [4.263, 3.494, 7.135], [10.034, 6.24, 5.972], [0.53, 9.418, 10.364], [9.408, 0.792, 12.139], [4.219, 4.968, 6.468], [9.718, 6.782, 10.255], [3.447, 1.827, 9.445], [5.012, 8.119, 10.167], [2.793, 9.882, 14.994], [7.697, 0.242, 5.993], [8.68, 1.935, 11.255], [8.454, 5.959, 6.348], [7.071, 1.828, 11.246], [1.976, 8.784, 14.122], [3.979, 6.711, 12.848], [3.634, 6.554, 8.33], [2.22, 6.694, 6.166], [1.109, 7.298, 11.867], [1.938, 1.7, 7.081], [7.77, 4.581, 5.758], [6.352, 8.117, 6.252], [4.83, 7.526, 6.108], [7.893, 5.096, 10.534], [6.087, 0.648, 10.748], [7.099, 5.008, 13.135], [3.028, 2.708, 6.379], [8.901, 8.774, 9.023], [9.006, 5.602, 9.412], [8.655, 2.882, 7.276], [9.255, 1.986, 9.747], [5.222, 7.762, 12.752], [3.611, 6.266, 11.283], [2.477, 2.062, 10.665], [8.297, 4.795, 12.089], [7.491, 9.409, 8.636], [9.236, 10.458, 5.549], [0.541, 7.594, 8.066], [1.774, 8.732, 11.226], [6.641, 9.567, 5.52], [3.904, 3.24, 8.728], [10.012, 4.357, 9.098], [6.939, 10.039, 9.973], [6.643, 8.289, 7.835], [3.698, 7.174, 9.836], [5.967, 5.074, 14.305], [3.29, 9.204, 11.759], [7.672, 0.173, 7.627], [9.318, 8.42, 12.563], [0.144, 10.117, 7.834], [0.609, 8.67, 5.665], [5.844, 3.1, 6.964], [0.024, 8.908, 8.914], [0.727, 7.261, 6.466], [7.322, 1.73, 5.44], [10.015, 7.163, 11.808], [9.008, 3.326, 12.072], [2.389, 8.07, 9.828], [1.306, 0.767, 5.909], [0.179, 10.134, 6.204], [4.857, 8.882, 11.628], [0.671, 2.4, 7.882], [9.484, 5.814, 12.61], [3.73, 6.478, 6.732], [7.495, 7.1, 5.706], [4.871, 1.145, 9.87], [7.357, 3.101, 6.347], [10.169, 5.195, 20.845], [2.24, 8.669, 20.713], [7.341, 6.938, 24.131], [3.631, 1.542, 19.122], [7.548, 5.364, 20.629], [8.488, 1.688, 24.559], [10.137, 10.419, 19.01], [8.815, 3.44, 22.746], [6.399, 1.105, 16.304], [7.448, 1.66, 20.729], [3.238, 5.185, 24.557], [0.841, 3.436, 22.554], [0.802, 8.688, 24.512], [1.125, 10.408, 20.452], [6.291, 10.45, 20.4], [8.49, 8.686, 24.56], [6.234, 3.392, 20.43], [6.089, 3.44, 22.547], [8.109, 0.302, 16.62], [5.28, 2.642, 16.619], [0.983, 7.056, 20.389], [7.341, 3.438, 24.133], [3.244, 8.692, 24.556], [6.048, 8.69, 24.501], [4.68, 8.69, 23.026], [2.115, 5.339, 20.381], [9.932, 8.689, 23.037], [3.243, 1.689, 24.555], [10.264, 4.097, 15.03], [3.56, 3.438, 22.738], [10.168, 8.749, 20.862], [4.928, 10.382, 18.975], [4.95, 8.628, 20.824], [3.564, 6.939, 22.746], [7.699, 0.129, 18.767], [4.68, 1.69, 23.026], [7.344, 10.437, 24.133], [0.799, 1.69, 24.514], [9.932, 1.689, 23.038], [2.094, 3.437, 24.136], [3.637, 8.694, 19.097], [2.703, 3.388, 18.991], [8.813, 6.942, 22.741], [6.043, 5.189, 24.503], [2.094, 6.938, 24.137], [6.09, 6.937, 22.545], [0.842, 6.941, 22.552], [5.042, 5.048, 20.921], [3.563, 10.441, 22.739], [4.469, 5.05, 17.092], [0.6, 0.901, 14.377], [2.098, 10.438, 24.138], [2.982, 2.409, 14.408], [6.068, 6.782, 20.422], [5.341, 2.831, 18.619], [10.24, 1.716, 20.9], [4.913, 1.701, 20.864], [0.796, 5.193, 24.505], [1.386, 4.917, 17.16], [8.486, 5.191, 24.556], [4.677, 5.188, 23.028], [2.869, 5.346, 18.416], [6.048, 1.691, 24.5], [2.063, 7.267, 18.621], [7.435, 8.599, 20.26], [1.245, 3.439, 20.488], [7.807, 3.516, 19.095], [8.816, 10.438, 22.747], [0.842, 10.437, 22.557], [6.091, 10.438, 22.546], [8.945, 1.785, 19.323], [9.928, 5.192, 23.032], [5.571, 6.61, 17.177], [1.12, 2.091, 16.741], [8.62, 10.141, 14.8], [4.52, 6.697, 19.07], [2.235, 1.624, 20.671], [8.607, 8.807, 17.262], [9.116, 5.011, 17.358], [9.068, 1.943, 17.189], [9.971, 10.07, 13.513], [0.008, 3.661, 16.744], [6.375, 6.259, 15.416], [5.922, 3.688, 15.074], [2.235, 1.2, 15.479], [10.304, 3.507, 19.024], [2.416, 10.36, 18.818], [0.503, 8.569, 14.786], [3.654, 1.553, 16.926], [1.416, 3.171, 12.486], [1.32, 9.556, 12.749], [9.711, 7.032, 19.095], [4.706, 8.216, 17.155], [8.925, 5.131, 19.28], [9.267, 6.753, 15.38], [7.0, 6.511, 18.417], [8.942, 8.868, 19.115]]}, "structure_after_r2SCAN": {"cell_angstrom": [10.5, 10.5, 30.0], "elements": "O O O O Si O Si O O O O O Si O O Si Si Si O Si Si O O O Si O Si O O Si O O O Si O O O O O Si Si O O Si O O O O O Si Si O O O O O O Si Si O Si O O O Si Si O O Si O O Si O O Hf Hf O O O O O O O O O Hf Hf O Hf O Hf Hf Hf Hf O O Hf O Hf O O O O O O O O Hf Hf O Hf Hf Hf O O O Hf O O O O O O Hf O Hf O O O O O O Hf Hf O O O Hf O O O O Hf Hf Ta O O O O O O O Ta Ta O O Ta O O O O Ba O O O Ta Ba O Ta", "tags": "1011000011011110101110010000111011011111000100010111010000001110010100101121121211222112121112222122121112122222112222212112111112122121111222121111111111111111111111111", "positions_angstrom": [[4.418, 5.091, 13.458], [8.443, 6.073, 7.982], [2.695, 7.065, 13.771], [5.576, 10.126, 12.053], [9.724, 2.888, 8.463], [2.887, 0.908, 8.167], [4.263, 3.494, 7.135], [10.034, 6.24, 5.972], [0.544, 9.368, 10.377], [9.282, 0.608, 12.031], [4.219, 4.968, 6.468], [9.608, 6.728, 10.221], [3.404, 1.84, 9.452], [4.99, 8.048, 10.248], [2.572, 9.467, 15.02], [7.697, 0.242, 5.993], [8.615, 1.822, 11.189], [8.454, 5.959, 6.348], [7.003, 1.751, 11.247], [1.766, 8.382, 14.121], [3.9, 6.482, 12.794], [3.634, 6.554, 8.33], [2.22, 6.694, 6.166], [1.048, 7.108, 11.769], [1.938, 1.7, 7.081], [7.77, 4.581, 5.758], [6.352, 8.117, 6.252], [4.83, 7.526, 6.108], [7.834, 4.963, 10.491], [6.005, 0.559, 10.787], [7.049, 4.749, 13.085], [3.028, 2.708, 6.379], [8.902, 8.8, 9.058], [8.942, 5.537, 9.394], [8.655, 2.882, 7.276], [9.212, 1.941, 9.7], [5.096, 7.596, 12.827], [3.575, 6.138, 11.212], [2.396, 2.112, 10.639], [8.254, 4.621, 12.031], [7.491, 9.409, 8.636], [9.236, 10.458, 5.549], [0.541, 7.594, 8.066], [1.733, 8.591, 11.227], [6.641, 9.567, 5.52], [3.904, 3.24, 8.728], [10.012, 4.357, 9.098], [6.859, 10.006, 9.953], [6.643, 8.289, 7.835], [3.697, 7.114, 9.836], [5.832, 4.687, 14.17], [3.217, 9.089, 11.844], [7.672, 0.173, 7.627], [9.209, 8.261, 12.44], [0.144, 10.117, 7.834], [0.609, 8.67, 5.665], [5.844, 3.1, 6.964], [0.024, 8.908, 8.914], [0.727, 7.261, 6.466], [7.322, 1.73, 5.44], [9.954, 7.0, 11.759], [9.005, 3.181, 12.021], [2.397, 8.019, 9.834], [1.306, 0.767, 5.909], [0.179, 10.134, 6.204], [4.789, 8.763, 11.719], [0.671, 2.4, 7.882], [9.419, 5.659, 12.57], [3.73, 6.478, 6.732], [7.495, 7.1, 5.706], [4.758, 1.104, 9.991], [7.357, 3.101, 6.347], [9.747, 4.595, 20.636], [1.824, 8.036, 20.525], [6.94, 6.3, 23.922], [3.263, 0.952, 18.962], [7.139, 4.758, 20.426], [8.088, 1.051, 24.35], [9.725, 9.796, 18.791], [8.414, 2.802, 22.537], [5.968, 0.699, 16.019], [7.048, 1.043, 20.525], [2.838, 4.547, 24.348], [0.441, 2.798, 22.344], [0.402, 8.05, 24.303], [0.713, 9.794, 20.246], [5.903, 9.827, 20.202], [8.09, 8.049, 24.35], [5.813, 2.777, 20.186], [5.689, 2.803, 22.338], [7.624, -0.184, 16.405], [4.746, 2.203, 16.268], [0.56, 6.447, 20.167], [6.941, 2.801, 23.924], [2.844, 8.054, 24.347], [5.648, 8.052, 24.292], [4.28, 8.053, 22.817], [1.691, 4.734, 20.172], [9.532, 8.051, 22.828], [2.843, 1.051, 24.346], [10.005, 3.501, 14.831], [3.16, 2.801, 22.529], [9.745, 8.124, 20.641], [4.528, 9.75, 18.816], [4.549, 7.992, 20.632], [3.164, 6.301, 22.537], [7.281, -0.45, 18.54], [4.28, 1.053, 22.817], [6.944, 9.799, 23.924], [0.399, 1.052, 24.305], [9.531, 1.052, 22.829], [1.693, 2.799, 23.927], [3.215, 8.091, 18.91], [2.297, 2.786, 18.808], [8.413, 6.304, 22.532], [5.643, 4.552, 24.294], [1.693, 6.301, 23.928], [5.69, 6.299, 22.336], [0.442, 6.304, 22.343], [4.629, 4.423, 20.706], [3.163, 9.803, 22.53], [4.055, 4.494, 16.827], [0.554, 0.703, 14.156], [1.698, 9.8, 23.929], [3.092, 2.098, 14.74], [5.647, 6.16, 20.216], [4.912, 2.3, 18.374], [9.838, 1.08, 20.691], [4.533, 1.092, 20.664], [0.396, 4.555, 24.296], [0.96, 4.327, 16.995], [8.086, 4.553, 24.347], [4.277, 4.55, 22.819], [2.465, 4.738, 18.221], [5.647, 1.054, 24.291], [1.631, 6.656, 18.408], [7.031, 8.005, 20.027], [0.847, 2.818, 20.281], [7.41, 2.9, 18.904], [8.416, 9.801, 22.538], [0.442, 9.8, 22.348], [5.691, 9.8, 22.337], [8.537, 1.179, 19.13], [9.527, 4.554, 22.823], [5.161, 6.057, 16.994], [0.78, 1.512, 16.679], [8.502, 9.923, 14.658], [4.093, 6.084, 18.871], [1.828, 1.01, 20.493], [8.166, 8.26, 16.999], [8.696, 4.371, 17.143], [8.674, 1.375, 16.995], [9.83, 9.871, 13.359], [-0.412, 3.051, 16.555], [6.136, 5.848, 15.319], [5.755, 3.287, 14.904], [2.02, 0.766, 15.461], [9.889, 2.898, 18.84], [2.009, 9.746, 18.656], [0.289, 8.173, 14.739], [3.33, 0.852, 16.914], [1.429, 3.011, 12.614], [1.193, 9.249, 12.78], [9.29, 6.429, 18.83], [4.267, 7.643, 16.977], [8.507, 4.515, 19.076], [9.097, 6.32, 15.361], [6.579, 5.924, 18.249], [8.52, 8.271, 18.857]]}, "run_times": ["melt and quench of 2 cells with the learned potential PET-MAD, 64 runs (169 atoms): 2,035 to 5,130 s each on 4 vCPUs (AMD EPYC, Intel Xeon).", "r²SCAN relaxation, 128 runs (169 atoms): 124 to 1,449 s each on 16 vCPUs (AMD EPYC, Intel Xeon).", "HSE06 single point, 4 runs (169 atoms): 440 to 736 s each on 16 vCPUs (AMD EPYC, Intel Xeon)."]}